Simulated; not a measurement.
{"formula": "La4Cu3Si", "space_group": "Pmm2", "property": "relaxed structure and formation energy", "method": {"name": "r²SCAN", "program": "dft", "known_error": "On alloys and other crystals with few anions or none in our tests, it missed measured formation enthalpies by 0.05 eV per atom and volumes by 1.5% on average. Its competing phases and elements may have used any of our builds. Put on one zero, their energies agreed within 0.13 meV per atom in nine of ten, but about one magnetic run in fifty ended in another state."}, "notes": ["A learned potential took the relaxation's first steps, and DFT finished it. No distortion of lower symmetry was looked for, except any that an order of spins or orbitals brings, so the crystal may be unstable against one.", "The hull is built from a list of measured and predicted phases of these elements, in the same method. Most of those were relaxed by a learned potential and then loosely by DFT, which in a few left the potential's cell as it was.", "In our tests the cohesive energies of 22 transition metals missed by 0.4 eV per atom on average, and a compound carries its elements' errors in proportion.", "The states at the Fermi level are averaged over about 0.1 eV.", "A label such as La1 counts that element's sites, in the structure's order.", "The formation energy is relative to double hcp La, fcc Cu and diamond Si.", "Our list of phases has no other structure of this formula, so none was compared.", "r²SCAN can give a metal moments that are too large, or that the real one lacks, and can choose the wrong order."], "structure": {"cell": {"a": 4.207, "b": 4.273, "c": 11.337}, "sites": [["La", "1a", 0, 0, 0], ["La", "1b", 0, 0.5, 0.289], ["La", "1c", 0.5, 0, 0.5053], ["La", "1d", 0.5, 0.5, 0.7904], ["Cu", "1a", 0, 0, 0.7073], ["Cu", "1b", 0, 0.5, 0.5894], ["Cu", "1c", 0.5, 0, 0.1975], ["Si", "1d", 0.5, 0.5, 0.0812]], "relaxed_in": "r²SCAN", "before_relaxation": {"source": "a calculated one from the Alexandria database", "space_group": "Pmm2", "cell": {"a": 4.223, "b": 4.312, "c": 11.089}, "sites": [["La", "1a", 0, 0, 0], ["La", "1b", 0, 0.5, 0.2896], ["La", "1c", 0.5, 0, 0.5034], ["La", "1d", 0.5, 0.5, 0.7933], ["Cu", "1a", 0, 0, 0.7099], ["Cu", "1b", 0, 0.5, 0.5838], ["Cu", "1c", 0.5, 0, 0.2036], ["Si", "1d", 0.5, 0.5, 0.0789]]}}, "values": {"formation_energy_eV_per_atom": -0.305, "energy_above_hull_meV_per_atom": 45, "cohesive_energy_eV_per_atom": 4.31, "band_gap_eV": 0.0, "states_at_fermi_level_per_eV_per_atom": 0.84, "unenhanced_sommerfeld_coefficient_mJ_per_K2_per_mol_of_atoms": 1.98, "density_g_per_cm3": 6.31, "volume_Å3_per_atom": 25.47, "magnetic_order": "antiferromagnetic", "kind_of_order_is_decided_in_this_method": true, "net_moment_μB_per_formula_unit": 0.0, "dimensions_of_bonding": 3, "is_polar": true, "nearest_neighbours_Å": {"Cu–Si": 2.51, "Cu–Cu": 2.52, "La–Cu": 3.07, "La–Si": 3.14}, "neighbours": {"La1": "3 Cu (2 at 3.07 and 1 at 3.32 Å), 4 Si at 3.14 Å and 6 La (4 at 3.83 and 2 at 3.91 Å)", "La2": "2 Si at 3.16 Å, 5 Cu (4 at 3.17 and 1 at 3.41 Å) and 6 La (4 at 3.87 and 2 at 3.91 Å)", "La3": "7 Cu (2 at 3.11, 4 at 3.15 and 1 at 3.49 Å) and 6 La at 3.87 Å", "La4": "6 Cu (2 at 3.10 and 4 at 3.14 Å), 1 Si at 3.30 Å and 6 La (4 at 3.83 and 2 at 3.87 Å)", "Cu1 and Cu2": "2 Cu at 2.52 Å (116° apart) and 7 La at 3.10 to 3.41 Å", "Cu3": "2 Si at 2.51 Å (117° apart) and 7 La (2 at 3.07, 4 at 3.17 and 1 at 3.49 Å)", "Si": "2 Cu at 2.51 Å (117° apart) and 7 La (4 at 3.14, 2 at 3.16 and 1 at 3.30 Å)"}, "lowest_mixture_of_other_formulas": [{"formula": "LaCu", "space_group": "Pnma", "share_of_atoms": 0.5, "formation_energy_eV_per_atom": -0.162, "structure_is_from": "the Materials Project"}, {"formula": "La11Cu4Si6", "space_group": "C2/m", "share_of_atoms": 0.438, "formation_energy_eV_per_atom": -0.586, "structure_is_by_analogy": true}, {"formula": "LaCu2", "space_group": "P6/mmm", "share_of_atoms": 0.062, "formation_energy_eV_per_atom": -0.195, "structure_is_from": "the Materials Project"}], "energy_above_that_mixture_meV_per_atom": 45}, "notes_on_the_results": {"notes": ["The relaxed crystal is itself among the listed phases, one from Alexandria."]}, "run_times": {"relaxation_and_ground_state": ["The learned potential PET-MAD, first guess at the structure, which DFT may not use (8 atoms): 14 s on 4 vCPUs (Intel Xeon).", "r²SCAN single point, 16 runs: from 15 s (8 atoms, 168 k-points, light settings) to 4.0 min (16 atoms, 84 k-points, spin-polarised, light settings) on 4 vCPUs, summing to 30 min.", "r²SCAN relaxation (8 atoms, 196 k-points, spin-polarised, 10 steps): 2.0 min on 4 vCPUs (AMD EPYC 9R45).", "r²SCAN single point with band energies (16 atoms, 252 k-points, bands at 129 k-points, spin-polarised): 15 min on 4 vCPUs (Intel Xeon Platinum 8375C).", "Together these used 3.1 vCPU-hours."]}}